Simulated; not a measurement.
{"formula": "Y2Sc3Pd4Si6", "space_group": "Immm", "property": "electric field gradients and quadrupole couplings", "method": {"name": "r²SCAN", "program": "our DFT code", "known_error": "In our tests on 74 crystals, 83 quadrupole couplings of various elements lay typically 10% from the measured ones, and within 25% four times in five, though small ones can be far off."}, "notes": ["The gradients are for atoms at rest. Vzz is the tensor's principal value of largest size. A coupling is the size of eQVzz/h, for the isotope's tabulated quadrupole moment Q (Stone, IAEA, INDC(NDS)-0833, 2021). A site's number counts its element's sites in the structure's order.", "The gradient at Pd is what is left of large parts that cancel. In our repeats of gradients over 0.3 × 10²¹ V/m² that passed our other checks, our DFT code's and VASP's sizes differed by over a quarter at 3 of 36 sites of Pd and 12 of 55 of Pt."], "caution": "Some of these results are doubtful; see the notes after them.", "values": {"sites": {"Y": {"Vzz_1e21_V_per_m2": -0.56, "asymmetry": 0.64}, "Sc1": {"Vzz_1e21_V_per_m2": -1.66, "asymmetry": 0.94, "Vzz_axis": "along a", "isotope": "45Sc", "quadrupole_coupling_size_MHz": 8.81, "highest_NQR_line_MHz": 1.71}, "Sc2": {"Vzz_1e21_V_per_m2": 1.84, "asymmetry": 0.16, "Vzz_axis": "along a", "isotope": "45Sc", "quadrupole_coupling_size_MHz": 9.76, "highest_NQR_line_MHz": 2.09}, "Pd": {"Vzz_1e21_V_per_m2": 7.92, "asymmetry": 0.52, "isotope": "105Pd", "quadrupole_coupling_size_MHz": 126, "highest_NQR_line_MHz": 36.2}, "Si1": {"Vzz_1e21_V_per_m2": 0.89, "asymmetry": 0.83}, "Si2": {"Vzz_1e21_V_per_m2": 3.0, "asymmetry": 0.45}}}, "structure": {"cell": {"a": 4.073, "b": 9.491, "c": 13.659}, "sites": [["Y", "4i", 0, 0, 0.2729], ["Sc", "2a", 0, 0, 0], ["Sc", "4h", 0, 0.1708, 0.5], ["Pd", "8l", 0, 0.2659, 0.1635], ["Si", "4j", 0.5, 0, 0.4153], ["Si", "8l", 0, 0.3743, 0.3576]], "relaxed_in": "r²SCAN", "starting_structure": "a calculated one, made by putting other elements into a structure from the Materials Project or the Crystallography Open Database and relaxing it with the learned potential PET-OMat"}, "ground_state": {"method": "r²SCAN", "program": "our DFT code", "energy_above_hull_meV_per_atom": 40, "magnetic_order": "none"}, "notes_on_the_results": {"notes": ["At Y, Pd, Si1 and Si2, a coarser mesh of k-points may change the gradient by up to a quarter, or by 0.04 × 10²¹ V/m² where it is small.", "Where the asymmetry is near 1, Vzz's sign and axis say little."]}, "run_times": {"this_property": ["Our DFT code, r²SCAN single point with electric field gradients, 2 runs (15 atoms): 11 s (400 k-points) and 24 s (864 k-points) on 16 vCPUs (AMD EPYC)."]}}